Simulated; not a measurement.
{"formula": "ZnS0.967O0.033", "space_group": "P6_3mc", "property": "random alloy", "of": {"alloy": "ZnS1-xOx", "x": 0.033}, "method": {"name": "r²SCAN on a special quasirandom cell of 120 atoms, at 0 K and without the entropy of mixing; the gap is HSE06's without spin–orbit coupling, self-consistent on one k-point, plus what a dense mesh adds in the end members, and with degenerate band edges averaged", "program": "The DFT code, and icet 4.0 for the arrangement", "known_error": "In our tests on 150 semiconductors to which it gave 1 to 4 eV, HSE06 missed the measured gap by 0.3 eV on average, and was up to about 1 eV too narrow in ionic ones."}, "notes": ["The gap with spin–orbit coupling is HSE06's, less the 0.02 eV that the coupling takes from the end members' gaps in r²SCAN, in proportion.", "In our tests two codes' mixing energies differed by up to 1.3 meV per atom, which here would be 0.08 eV in the interaction parameter.", "The cell holds only 2 O atoms, so it is a rough stand-in for a random alloy, above all for the bowing.", "The distances are means over each shared site's 4 nearest atoms.", "The formation energy is relative to hcp Zn, orthorhombic S₈ and O₂ molecules."], "values": {"band_gap_eV": 3.2, "band_gap_with_spin_orbit_eV": 3.18, "gap_type": "direct", "valence_top_at": "Γ", "conduction_bottom_at": "Γ", "bowing_at_this_x_eV": 6.59, "end_members_gaps_in_this_structure_eV": {"ZnS": 3.44, "ZnO": 2.53}, "mixing_energy_meV_per_atom": 10.4, "interaction_parameter_eV_per_shared_site": 0.647, "formation_energy_eV_per_atom": -0.991, "density_g_per_cm3": 4.17, "volume_Å3_per_atom": 19.27, "volume_above_vegards_law_percent": -0.1, "mean_nearest_neighbour_distances_Å": {"Zn–S": 2.33, "Zn–O": 2.04}}, "structure": {"cell": {"a": 3.786, "c": 6.211}, "sites": [["Zn", "2b", "1/3", "2/3", 0], [{"S": 0.967, "O": 0.033}, "2b", "1/3", "2/3", 0.3743]], "relaxed_in": "r²SCAN", "starting_structure": "one between the relaxed ZnS and ZnO, both begun in the structure of ZnS, which is a measured one from the Crystallography Open Database"}, "ground_state": {"method": "r²SCAN", "program": "dft", "energy_above_hull_meV_per_atom": 13}, "notes_on_the_results": {"notes": ["The structure is the supercell's average, in ZnS's symmetry, and the atoms lie up to 0.28 Å from its sites. A learned potential took the relaxation's first steps, and DFT finished it."]}, "run_times": {"this_property": ["r²SCAN single point, 2 runs (4 atoms): 4 s (600 k-points) and 5 s (144 k-points, spin-polarised) on 4 vCPUs (AMD EPYC).", "r²SCAN relaxation (4 atoms, 144 k-points, 4 steps): 4 s on 4 vCPUs (Intel Xeon Platinum 8488C).", "r²SCAN single point with band energies, 2 runs (4 atoms, 144 k-points): 4 s (bands at 3 k-points) and 13 s (bands at 88 k-points) on 4 vCPUs.", "The learned potential PET-MAD, first guess at the structure, which DFT may not use (4 atoms): 16 s on 4 vCPUs (AMD EPYC).", "r²SCAN single point, 4 runs (4 atoms): from 5 s (245 k-points, spin-polarised) to 14 s (240 k-points) on 4 vCPUs (Intel Xeon), summing to 37 s.", "r²SCAN relaxation (4 atoms, 245 k-points, 4 steps): 5 s on 4 vCPUs (Intel Xeon).", "r²SCAN relaxation (120 atoms, 2×2×2 k-mesh, 4 steps): 2.1 min on 16 vCPUs (Intel Xeon).", "r²SCAN single point with band energies, 4 runs (4 atoms): from 6 s (30 k-points, bands at 1 k-point) to 10 s (245 k-points, bands at 125 k-points) on 4 vCPUs (Intel Xeon), summing to 30 s.", "r²SCAN single point with band energies (120 atoms, 1 k-point, bands at 1 k-point): 16 s on 16 vCPUs (AMD EPYC).", "The learned potential PET-MAD, relaxations of the shaken end members, with the choice of their supercell (120 atoms): 69 s on 4 vCPUs (AMD EPYC).", "HSE06 single point with band energies, 4 runs (4 atoms, bands at 1 k-point): from 8 s (144 k-points) to 10 s (30 k-points) on 16 vCPUs (Intel Xeon), summing to 35 s.", "icet and the learned potential PET-MAD, search for a special quasirandom structure, and its relaxation to start DFT from (120 atoms): 30 s on 4 vCPUs (Intel Xeon).", "r²SCAN+SOC single point with band energies, 2 runs (4 atoms, 30 k-points, bands at 1 k-point): 9 to 13 s each on 4 vCPUs (Intel Xeon).", "HSE06 single point with unfolded bands (120 atoms, 1 k-point, bands at 1 k-point): 23 min on 32 vCPUs (Intel Xeon).", "Together these used 14 vCPU-hours.", "Its runs, timed or not, include those on its pure end members."]}}